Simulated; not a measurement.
{"formula": "Mg3CuAu12", "space_group": "P4/mmm", "property": "relaxed structure and formation energy", "method": {"name": "r²SCAN", "program": "dft", "known_error": "On alloys and other crystals with few anions or none in our tests, it missed measured formation enthalpies by 0.05 eV per atom and volumes by 1.5% on average. Its competing phases and elements may have used any of our builds. Put on one zero, their energies agreed within 0.13 meV per atom in nine of ten, but about one magnetic run in fifty ended in another state."}, "notes": ["A learned potential took the relaxation's first steps, and DFT finished it. No distortion of lower symmetry was looked for, except any that an order of spins or orbitals brings, so the crystal may be unstable against one.", "The values with spin–orbit coupling rest on a further run, with no atom moved. All the others leave it out.", "The hull is built from a list of measured and predicted phases of these elements, in the same method. Most of those were relaxed by a learned potential and then loosely by DFT, which in a few left the potential's cell as it was.", "In our tests the cohesive energies of 22 transition metals missed by 0.4 eV per atom on average, and a compound carries its elements' errors in proportion.", "The states at the Fermi level are averaged over about 0.1 eV.", "A label such as Mg1 counts that element's sites, in the structure's order.", "The formation energy is relative to hcp Mg, fcc Cu and fcc Au.", "Our list of phases has no other structure of this formula, so none was compared."], "values": {"formation_energy_eV_per_atom": -0.298, "energy_above_hull_meV_per_atom": 20, "cohesive_energy_eV_per_atom": 3.43, "band_gap_eV": 0.0, "states_at_fermi_level_per_eV_per_atom": 0.31, "unenhanced_sommerfeld_coefficient_mJ_per_K2_per_mol_of_atoms": 0.73, "density_g_per_cm3": 15.27, "volume_Å3_per_atom": 16.99, "magnetic_order": "none", "formation_energy_with_spin_orbit_eV_per_atom": -0.308, "band_gap_with_spin_orbit_eV": 0.0, "states_at_fermi_level_with_spin_orbit_per_eV_per_atom": 0.33, "dimensions_of_bonding": 3, "is_polar": false, "nearest_neighbours_Å": {"Au–Au": 2.83, "Cu–Au": 2.83, "Mg–Au": 2.88}, "neighbours": {"Mg1 and Mg2": "12 Au at 2.88 to 2.91 Å [cuboctahedron]", "Cu": "12 Au (8 at 2.83 and 4 at 2.90 Å) [cuboctahedron]", "Au1, Au3 and Au4": "8 Au at 2.89 to 2.90 Å and 4 Mg at 2.90 to 2.91 Å [cuboctahedron]", "Au2": "8 Au at 2.83 Å and 4 Cu at 2.90 Å [cuboctahedron]", "Au5": "2 Cu at 2.83 Å, 8 Au (2 at 2.83, 2 at 2.89 and 4 at 2.90 Å) and 2 Mg at 2.88 Å [cuboctahedron]"}, "shortest_distances_of_other_pairs_Å": {"Mg–Cu": 3.97}, "lowest_mixture_of_other_formulas": [{"formula": "Mg3Au10", "space_group": "P6_3/m", "share_of_atoms": 0.812, "formation_energy_eV_per_atom": -0.382, "structure_is_by_analogy": true}, {"formula": "CuAu2", "space_group": "I4/mmm", "share_of_atoms": 0.188, "formation_energy_eV_per_atom": -0.046, "structure_is_from": "Alexandria"}], "energy_above_that_mixture_meV_per_atom": 20}, "structure": {"cell": {"a": 4.101, "c": 16.163}, "sites": [["Mg", "1a", 0, 0, 0], ["Mg", "2g", 0, 0, 0.2542], ["Cu", "1b", 0, 0, 0.5], ["Au", "1c", 0.5, 0.5, 0], ["Au", "1d", 0.5, 0.5, 0.5], ["Au", "2h", 0.5, 0.5, 0.2533], ["Au", "4i", 0, 0.5, 0.1268], ["Au", "4i", 0, 0.5, 0.3794]], "relaxed_in": "r²SCAN", "before_relaxation": {"source": "a calculated one from the Alexandria database", "space_group": "P4/mmm", "cell": {"a": 4.176, "c": 16.179}, "sites": [["Mg", "1a", 0, 0, 0], ["Mg", "2g", 0, 0, 0.2543], ["Cu", "1b", 0, 0, 0.5], ["Au", "1c", 0.5, 0.5, 0], ["Au", "1d", 0.5, 0.5, 0.5], ["Au", "2h", 0.5, 0.5, 0.2531], ["Au", "4i", 0, 0.5, 0.1267], ["Au", "4i", 0, 0.5, 0.3793]]}}, "notes_on_the_results": {"notes": ["No lower state came from starting with parallel spins."]}, "run_times": {"relaxation_and_ground_state": ["The learned potential PET-MAD, first guess at the structure, which DFT may not use (16 atoms): 9 s on 4 vCPUs (AMD EPYC).", "r²SCAN single point, 4 runs (16 atoms): from 22 s (32 k-points, spin-polarised) to 39 s (144 k-points, spin-polarised, light settings) on 4 vCPUs (Intel Xeon), summing to 2.0 min.", "r²SCAN single point (16 atoms, 768 k-points): 25 s on 16 vCPUs (Intel Xeon).", "r²SCAN relaxation (16 atoms, 243 k-points, 6 steps): 16 s on 16 vCPUs (Intel Xeon).", "r²SCAN single point with band energies (16 atoms, 196 k-points, bands at 103 k-points): 22 s on 16 vCPUs (Intel Xeon).", "r²SCAN single point with density of states (16 atoms, 98 k-points, 784-point k-mesh for the density of states): 18 s on 16 vCPUs (Intel Xeon).", "r²SCAN+SOC single point with density of states (16 atoms, 98 k-points, 784-point k-mesh for the density of states): 1.7 min on 16 vCPUs (Intel Xeon).", "Together these used 57 vCPU-minutes."]}}